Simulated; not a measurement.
{"formula": "RhCu3Al4", "space_group": "P4/mmm", "property": "electric field gradients and quadrupole couplings", "method": {"name": "r²SCAN", "program": "dft", "known_error": "In our tests on 74 crystals, 83 quadrupole couplings of various elements lay typically 10% from the measured ones, and within 25% four times in five, though small ones can be far off."}, "notes": ["The gradients are for atoms at rest. Vzz is the tensor's principal value of largest size. A coupling is the size of eQVzz/h, for the isotope's tabulated quadrupole moment Q (Stone, IAEA, INDC(NDS)-0833, 2021). A site's number counts its element's sites in the structure's order."], "caution": "Some of these results are doubtful; see the notes after them.", "structure": {"cell": {"a": 2.968, "c": 11.821}, "sites": [["Rh", "1a", 0, 0, 0], ["Cu", "1b", 0, 0, 0.5], ["Cu", "2g", 0, 0, 0.252], ["Al", "2h", 0.5, 0.5, 0.1244], ["Al", "2h", 0.5, 0.5, 0.3741]], "relaxed_in": "r²SCAN", "starting_structure": "a calculated one from the Alexandria database"}, "values": {"sites": {"Rh": {"Vzz_1e21_V_per_m2": 2.3, "asymmetry": 0.0}, "Cu1": {"Vzz_1e21_V_per_m2": -0.65, "asymmetry": 0.0, "Vzz_axis": "along c", "isotope": "63Cu", "quadrupole_coupling_size_MHz": 3.48, "highest_NQR_line_MHz": 1.74}, "Cu2": {"Vzz_1e21_V_per_m2": -0.78, "asymmetry": 0.0, "Vzz_axis": "along c", "isotope": "63Cu", "quadrupole_coupling_size_MHz": 4.16, "highest_NQR_line_MHz": 2.08}, "Al1": {"Vzz_1e21_V_per_m2": 0.2, "asymmetry": 0.0, "isotope": "27Al", "quadrupole_coupling_size_MHz": 0.722, "highest_NQR_line_MHz": 0.217}, "Al2": {"Vzz_1e21_V_per_m2": -0.36, "asymmetry": 0.0, "isotope": "27Al", "quadrupole_coupling_size_MHz": 1.28, "highest_NQR_line_MHz": 0.385}}}, "ground_state": {"method": "r²SCAN", "program": "dft", "energy_above_hull_meV_per_atom": 53, "magnetic_order": "none"}, "notes_on_the_results": {"notes": ["At Cu1, a coarser mesh of k-points changes the gradient by 12%.", "By Löwdin's projections, Cu1's d orbitals hold 9.71 electrons, and dxy + dx²−y² − (dxz + dyz)/2 − dz² is 0.00, with z along the axis of Vzz; Cu2's d orbitals hold 9.71 electrons, and dxy + dx²−y² − (dxz + dyz)/2 − dz² is −0.01, with z along the axis of Vzz. These counts move charge from anions to cations, so they compare only between sites with like neighbours, and to about 0.03 electron. A positive imbalance makes Vzz more positive, but uneven p orbitals, which aren't counted, often outweigh it.", "At Rh, Al1 and Al2, a coarser mesh of k-points may change the gradient by up to a quarter, or by 0.04 × 10²¹ V/m² where it is small."]}, "run_times": {"this_property": ["r²SCAN single point with electric field gradients (8 atoms, 3,920 k-points): 12 s on 16 vCPUs (AMD EPYC).", "r²SCAN single point with electric field gradients (8 atoms, 1,800 k-points): 21 s on 4 vCPUs (AMD EPYC).", "r²SCAN single point (8 atoms, 864 k-points): 17 s on 4 vCPUs (AMD EPYC).", "Together these used 5.7 vCPU-minutes."]}}